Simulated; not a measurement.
{"series": "Ions by the loss of H from MH3Et, in the gas", "what_changes": "the central atom, M", "about": "These values are gathered from the members' own records, and the series may have further members that aren't given here. A pair of members is compared in the methods that have both. The methods disagree on it if two put it in opposite orders, each by more than any stated margin, and it's otherwise too close to tell if one is within that margin. Signs are counted likewise. A percentage is null where the mean size is within the margin. Agreement between methods doesn't show that they're right.", "quantities": [{"quantity": "the threshold at 0 K of dissociative attachment, with the electron on what is lost, in eV", "methods_and_checks": ["A threshold is the least energy that an electron has to bring for the parts at rest, with no barrier or resonance calculated, and a negative one means that the step gives out energy. Single points in PySCF, in a triple-zeta basis with diffuse functions (quadruple zeta for CCSD(T)), on ωB97X-D3(BJ) structures, with a shared spin–orbit shift and, unless the value is vertical, zero-point energy. A member may never have been made. Each ion has the lowest form that any start reached. Other isomers weren't searched for, and may lie lower. Thresholds of attachment aren't checked against measurements."], "members": [{"member": "e⁻ + SiH3Et → SiH2Et + H⁻", "ωB97M-V": 3.2, "PBE0-D3(BJ)": 3.14, "r²SCAN-D4": 3.06, "B2GP-PLYP-D3(BJ)": 3.34, "CCSD(T)": 3.21}, {"member": "e⁻ + GeH3Et → GeH2Et + H⁻", "ωB97M-V": 2.8, "PBE0-D3(BJ)": 2.87, "r²SCAN-D4": 2.79, "B2GP-PLYP-D3(BJ)": 3.02, "CCSD(T)": 2.9}, {"member": "e⁻ + SnH3Et → SnH2Et + H⁻", "ωB97M-V": 2.45, "PBE0-D3(BJ)": 2.51, "r²SCAN-D4": 2.42, "B2GP-PLYP-D3(BJ)": 2.63, "CCSD(T)": 2.51}], "agreement": {"margin": 0.05, "all methods": {"on_each_member's_sign": {"agree": 3, "disagree": 0}, "on_each_pair's_order": {"agree": 3, "disagree": 0}}, "PBE0-D3(BJ) against ωB97M-V": {"on_each_member's_sign": {"agree": 3, "disagree": 0}, "on_each_pair's_order": {"agree": 3, "disagree": 0}, "mean_difference": 0.0233, "mean_absolute_difference_as_percent_of_the_mean_size": 2.2, "mean_absolute_difference_in_changes_between_members_as_percent_of_their_mean_size": 17.3}, "r²SCAN-D4 against ωB97M-V": {"on_each_member's_sign": {"agree": 3, "disagree": 0}, "on_each_pair's_order": {"agree": 3, "disagree": 0}, "mean_difference": -0.06, "mean_absolute_difference_as_percent_of_the_mean_size": 2.1, "mean_absolute_difference_in_changes_between_members_as_percent_of_their_mean_size": 17.3}, "B2GP-PLYP-D3(BJ) against ωB97M-V": {"on_each_member's_sign": {"agree": 3, "disagree": 0}, "on_each_pair's_order": {"agree": 3, "disagree": 0}, "mean_difference": 0.18, "mean_absolute_difference_as_percent_of_the_mean_size": 6.4, "mean_absolute_difference_in_changes_between_members_as_percent_of_their_mean_size": 10.7}, "CCSD(T) against ωB97M-V": {"on_each_member's_sign": {"agree": 3, "disagree": 0}, "on_each_pair's_order": {"agree": 3, "disagree": 0}, "mean_difference": 0.0567, "mean_absolute_difference_as_percent_of_the_mean_size": 2.0, "mean_absolute_difference_in_changes_between_members_as_percent_of_their_mean_size": 12.0}}}, {"quantity": "the threshold at 0 K of dissociative ionisation, in eV", "methods_and_checks": ["A threshold is the least energy that an electron has to bring for the parts at rest, with no barrier or resonance calculated, and a negative one means that the step gives out energy. Single points in PySCF, in a triple-zeta basis with diffuse functions (quadruple zeta for CCSD(T)), on ωB97X-D3(BJ) structures, with a shared spin–orbit shift and, unless the value is vertical, zero-point energy. A member may never have been made. Each ion has the lowest form that any start reached. Other isomers weren't searched for, and may lie lower. The check that follows covers only the members that are marked as within it. On 16 measured thresholds of dissociative ionisation (of halomethanes, three hydrides and three carbonyls), ωB97M-V is off by a mean of 0.25 eV (2.1%), which passes the limit of 3% that was set beforehand, as do its trends."], "members": [{"member": "e⁻ + SiH3Et → SiH2Et⁺ + H + 2 e⁻", "ωB97M-V": 10.89, "PBE0-D3(BJ)": 10.83, "r²SCAN-D4": 10.9, "B2GP-PLYP-D3(BJ)": 10.9, "CCSD(T)": 11.02}, {"member": "e⁻ + GeH3Et → GeH2Et⁺ + H + 2 e⁻", "ωB97M-V": 10.69, "PBE0-D3(BJ)": 10.64, "r²SCAN-D4": 10.78, "B2GP-PLYP-D3(BJ)": 10.65, "CCSD(T)": 10.83}, {"member": "e⁻ + SnH3Et → SnH2Et⁺ + H + 2 e⁻", "ωB97M-V": 10.18, "PBE0-D3(BJ)": 10.09, "r²SCAN-D4": 10.2, "B2GP-PLYP-D3(BJ)": 10.09, "CCSD(T)": 10.25}], "agreement": {"margin": 0.05, "all methods": {"on_each_member's_sign": {"agree": 3, "disagree": 0}, "on_each_pair's_order": {"agree": 3, "disagree": 0}}, "PBE0-D3(BJ) against ωB97M-V": {"on_each_member's_sign": {"agree": 3, "disagree": 0}, "on_each_pair's_order": {"agree": 3, "disagree": 0}, "mean_difference": -0.0667, "mean_absolute_difference_as_percent_of_the_mean_size": 0.6, "mean_absolute_difference_in_changes_between_members_as_percent_of_their_mean_size": 5.6}, "r²SCAN-D4 against ωB97M-V": {"on_each_member's_sign": {"agree": 3, "disagree": 0}, "on_each_pair's_order": {"agree": 3, "disagree": 0}, "mean_difference": 0.04, "mean_absolute_difference_as_percent_of_the_mean_size": 0.4, "mean_absolute_difference_in_changes_between_members_as_percent_of_their_mean_size": 11.3}, "B2GP-PLYP-D3(BJ) against ωB97M-V": {"on_each_member's_sign": {"agree": 3, "disagree": 0}, "on_each_pair's_order": {"agree": 3, "disagree": 0}, "mean_difference": -0.04, "mean_absolute_difference_as_percent_of_the_mean_size": 0.4, "mean_absolute_difference_in_changes_between_members_as_percent_of_their_mean_size": 14.1}, "CCSD(T) against ωB97M-V": {"on_each_member's_sign": {"agree": 3, "disagree": 0}, "on_each_pair's_order": {"agree": 3, "disagree": 0}, "mean_difference": 0.113, "mean_absolute_difference_as_percent_of_the_mean_size": 1.1, "mean_absolute_difference_in_changes_between_members_as_percent_of_their_mean_size": 9.9}}}, {"quantity": "the threshold at 0 K of dissociative attachment, with the electron on what remains, in eV", "methods_and_checks": ["A threshold is the least energy that an electron has to bring for the parts at rest, with no barrier or resonance calculated, and a negative one means that the step gives out energy. Single points in PySCF, in a triple-zeta basis with diffuse functions (quadruple zeta for CCSD(T)), on ωB97X-D3(BJ) structures, with a shared spin–orbit shift and, unless the value is vertical, zero-point energy. A member may never have been made. Each ion has the lowest form that any start reached. Other isomers weren't searched for, and may lie lower. Thresholds of attachment aren't checked against measurements."], "members": [{"member": "e⁻ + SiH3Et → SiH2Et⁻ + H", "ωB97M-V": 2.69, "PBE0-D3(BJ)": 2.63, "r²SCAN-D4": 2.67, "B2GP-PLYP-D3(BJ)": 2.77, "CCSD(T)": 2.71}, {"member": "e⁻ + GeH3Et → GeH2Et⁻ + H", "ωB97M-V": 2.09, "PBE0-D3(BJ)": 2.07, "r²SCAN-D4": 2.07, "B2GP-PLYP-D3(BJ)": 2.15, "CCSD(T)": 2.14}, {"member": "e⁻ + SnH3Et → SnH2Et⁻ + H", "ωB97M-V": 1.47, "PBE0-D3(BJ)": 1.41, "r²SCAN-D4": 1.39, "B2GP-PLYP-D3(BJ)": 1.43, "CCSD(T)": 1.44}], "agreement": {"margin": 0.05, "all methods": {"on_each_member's_sign": {"agree": 3, "disagree": 0}, "on_each_pair's_order": {"agree": 3, "disagree": 0}}, "PBE0-D3(BJ) against ωB97M-V": {"on_each_member's_sign": {"agree": 3, "disagree": 0}, "on_each_pair's_order": {"agree": 3, "disagree": 0}, "mean_difference": -0.0467, "mean_absolute_difference_as_percent_of_the_mean_size": 2.2, "mean_absolute_difference_in_changes_between_members_as_percent_of_their_mean_size": 3.3}, "r²SCAN-D4 against ωB97M-V": {"on_each_member's_sign": {"agree": 3, "disagree": 0}, "on_each_pair's_order": {"agree": 3, "disagree": 0}, "mean_difference": -0.04, "mean_absolute_difference_as_percent_of_the_mean_size": 1.9, "mean_absolute_difference_in_changes_between_members_as_percent_of_their_mean_size": 4.9}, "B2GP-PLYP-D3(BJ) against ωB97M-V": {"on_each_member's_sign": {"agree": 3, "disagree": 0}, "on_each_pair's_order": {"agree": 3, "disagree": 0}, "mean_difference": 0.0333, "mean_absolute_difference_as_percent_of_the_mean_size": 2.9, "mean_absolute_difference_in_changes_between_members_as_percent_of_their_mean_size": 9.8}, "CCSD(T) against ωB97M-V": {"on_each_member's_sign": {"agree": 3, "disagree": 0}, "on_each_pair's_order": {"agree": 3, "disagree": 0}, "mean_difference": 0.0133, "mean_absolute_difference_as_percent_of_the_mean_size": 1.6, "mean_absolute_difference_in_changes_between_members_as_percent_of_their_mean_size": 6.6}}}]}